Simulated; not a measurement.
{"formula": "ZnS2", "space_group": "Pa-3", "property": "relaxed structure and ground state", "method": {"name": "PBE0", "program": "dft", "in_general": "The crystal is relaxed with density functional theory in a plane-wave PAW code, using PBE0, a hybrid functional with a quarter of exact exchange, with spin. DFT starts from a learned potential's guess (PET-MAD or PET-OMat) where that lies near the starting structure, and from the starting structure too where the guess goes far. A few collinear magnetic orders are tried wherever a moment survives, and the relaxation keeps the starting symmetry unless such an order lowers it. All this is at 0 K, for perfectly ordered crystals, without zero-point energy, spin–orbit coupling, a Hubbard U or long-range dispersion forces. Here r²SCAN relaxes each crystal first and searches its magnetic orders. PBE0 then relaxes it again on a coarser k-mesh, and its energy is corrected to the usual mesh by the change that r²SCAN shows between the two. In HSE06, where we tested it, that leaves an error of about 2 meV per atom in an insulator, and up to 20 in a metal. Where both functionals give a crystal no moments and a gap of over 0.15 eV, and r²SCAN shows that the coarser mesh displaces its structure, that is corrected in the same way.", "caveats": ["Here k is in the reciprocal axes of the conventional cell. PBE0 is meant for wide gaps. In our tests, those that it put under 5 eV were 0.5 eV too wide on average, though ZnO's and AgCl's were a little too narrow."]}, "structure": {"cell": {"a": 5.959}, "sites": [["Zn", "4a", 0, 0, 0], ["S", "8c", 0.4001, 0.4001, 0.4001]], "relaxed_in": "PBE0", "starting_structure": "a calculated one from the Materials Project", "before_relaxation": {"space_group": "Pa-3", "cell": {"a": 5.945}, "sites": [["Zn", "4a", 0, 0, 0], ["S", "8c", 0.3998, 0.3998, 0.3998]]}}, "values": {"volume_Å3_per_atom": 17.64, "density_g_per_cm3": 4.06, "formation_energy_eV_per_atom": -0.496, "band_gap_eV": 3.2, "least_direct_gap_eV": 3.65, "magnetic_order": "none"}, "notes_on_the_results": {"notes": ["Relaxed ZnS₂: space group Pa-3, 12 atoms in the primitive cell, 17.64 Å³ per atom, 4.06 g/cm³", "Neighbours: Zn has 6 S at 2.53 Å [ZnS₆ octahedron, angles 87 to 93°]. S has 1 S at 2.06 Å and 3 Zn at 2.53 Å.", "Formation energy: −0.496 eV per atom, from hcp Zn (space group P6_3/mmc) and orthorhombic S₈ (space group Fddd).", "Magnetism: no moments.", "r²SCAN had relaxed the crystal to 17.55 Å³ per atom.", "Band gap (PBE0): 3.20 eV, indirect, from Γ to a point near k = (0.23, 0.23, 0.23). The least direct gap is 3.65 eV, at Γ. On this structure r²SCAN's gap is 1.82 eV, and its least direct gap is 2.08 eV. Here k is in the reciprocal axes of the conventional cell. PBE0 is meant for wide gaps. In our tests, those that it put under 5 eV were 0.5 eV too wide on average, though ZnO's and AgCl's were a little too narrow."]}, "run_times": {"this_calculation": ["r²SCAN single point, 4 runs (12 atoms): from 4 s (32 k-points) to 7 s (54 k-points, spin-polarised) on 4 vCPUs, summing to 21 s.", "r²SCAN relaxation (12 atoms, 54 k-points, 5 steps): 10 s on 4 vCPUs (AMD EPYC).", "PBE0 relaxation (12 atoms, 32 k-points, 5 steps): 64 s on 16 vCPUs (Intel Xeon).", "r²SCAN single point with band energies, 2 runs (12 atoms, 54 k-points): 4 s (bands at 9 k-points) and 6 s (bands at 32 k-points) on 4 vCPUs.", "PBE0 single point with band energies (12 atoms, 54 k-points, bands at 1 k-point): 52 s on 16 vCPUs (Intel Xeon).", "Together these used 34 vCPU-minutes."]}}